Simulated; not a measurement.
{"formula": "ScRhIn4Ga", "space_group": "P4/mmm", "property": "optical response and colour of a metal", "method": {"name": "r²SCAN", "program": "dft", "known_error": "In our tests on 21 metals, its reflectance near 633 nm missed the measured one by 4 percentage points in the median, but by 19 to 28 in copper, TiN and AuAl₂, and in an earlier test by 38 in VN."}, "notes": ["The spectrum is that of independent particles, without local fields or spin–orbit coupling. The free electrons' damping isn't calculated, but taken as 0.1 eV. The transitions between bands are smeared by 0.1 eV, and their lifetimes, which would smooth peaks and dips, are left out.", "A reflectance is a flat surface's at normal incidence, and the colour is that of its mirror reflection in daylight. They and ε are means over polarisations. The film is free-standing and has that mean ε, and the sunlight is AM1.5G. The sphere is far smaller than the wavelength, and a value for a range is a mean over photon energy.", "The lowest plasmon is taken as the first energy at which ε₁ rises through zero with an ε₂ under 2, or under 5 if that zero is sharp. The strongest peak of energy loss can lie far higher. Over 8 eV ε₁ often grazes zero, so the plasmon can be many eV wide, and another zero could have counted. Its energy hasn't been tested against measurement."], "structure": {"cell": {"a": 4.506, "c": 7.186}, "sites": [["Sc", "1a", 0, 0, 0], ["Rh", "1b", 0, 0, 0.5], ["In", "4i", 0, 0.5, 0.2895], ["Ga", "1c", 0.5, 0.5, 0]], "relaxed_in": "r²SCAN", "starting_structure": "a calculated one from the Open Quantum Materials Database"}, "values": {"unscreened_plasma_energy_of_free_electrons_eV": 4.94, "least_unscreened_plasma_energy_over_polarisations_eV": 4.2, "polarisation_of_plasmon_and_onset": "across c", "lowest_plasmon_eV": 12.71, "interband_onset_eV": null, "reflectance_percent": {"450 nm": 58, "550 nm": 56, "633 nm": 62, "650 nm": 63}, "permittivity_at_633_nm": {"ε1": -5.1, "ε2": 25}, "interband_ε2": {"0.5 eV": 39, "0.75 eV": 30, "1 eV": 28, "1.25 eV": 26, "1.5 eV": 34, "2 eV": 24, "3 eV": 14, "5 eV": 6.6}, "plasmonic_quality_−ε1/ε2_at_633_nm": 0.2, "colour_CIELAB": {"L*": 81, "a*": 3, "b*": 0, "C*": 3}, "sunlight_absorbed_by_an_opaque_piece_percent": 39, "daylight_through_a_10_nm_film_percent": 20, "width_of_hyperbolic_range_eV": 0.0, "absorption_of_a_small_sphere_in_water_um2_per_um3": {"400 to 700 nm": 14, "700 to 1350 nm": 4.4}, "mean_interband_ε2_from_800_to_2500_nm": 30}, "ground_state": {"method": "r²SCAN", "program": "dft", "energy_above_hull_meV_per_atom": 41, "magnetic_order": "none"}, "notes_on_the_results": {"notes": ["The free electrons' plasma energy is 4.94 eV (5.3 across c and 4.2 along c). The plasmon is given for light polarised across c, where the crystal conducts best. That polarisation's ε₁ first rises through zero at 1.22 eV, but with an ε₂ of 25 that is too damped to count as a plasmon. The lowest zero that is sharp, or has little loss, is the plasmon at 12.71 eV.", "Up to 8 eV, the mean ε₂ of the transitions between bands has a local peak of 35 at 1.6 eV. For light polarised across c, the ε₂ of the transitions between bands is already over 1 at 0.3 eV, the lowest energy that is looked at, so no onset is given. A clear window, in which it stays under 1 just above the plasmon, is looked for only where the plasmon lies under 5 eV.", "At 633 nm, depending on the polarisation, it reflects 61% across c and 63% along c, a contrast of 2 points.", "The absorption of a small sphere of it in water has no strong, clear peak between 0.5 and 5 eV, but rises to 81 μm² per μm³ by 5 eV. The sphere's plasmon needs ε₁ near −3.5 and a small ε₂.", "From 0.81 eV to 1.22 eV, ε₁ is negative for one polarisation and positive for another, and that is the widest of several such stretches. But to count as hyperbolic it has to be larger in size than ε₂ in both, and no such range is 0.05 eV wide. Within that stretch it comes nearest at 0.96 eV, where ε is −13 + 30i across c and 10 + 33i along c."]}, "run_times": {"this_property": ["r²SCAN single point with independent-particle optics (7 atoms, 384 k-points, 192-point k-mesh for the optics, 101 bands, k·p interpolation between the k-points): 67 s on 4 vCPUs (AMD EPYC)."]}}